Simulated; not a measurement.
{"formula": "La3Mo4O16F", "space_group": "P-1", "property": "point defect", "of": {"defect": "Mg on La's site", "site": ["La", "2i", 0.2162, 0.7206, 0.3774]}, "method": {"name": "r²SCAN supercell at one k-point, searched from several starting structures in PBEsol, corrected for its size, and set against HSE06's band edges", "program": "VASP 6.6.1, with our DFT code for the band edges and the permittivity, and pydefect 0.10.1 for the correction", "known_error": "Twenty-four acceptors' levels were 0.26 eV from measured ones on average, and mostly too deep, and localised holes were up to 0.8 eV too deep; formation energies were 0.5 eV off for Schottky and Frenkel pairs, nearly all in halides, and a like calculation of neutral oxygen vacancies was 0.8 eV off."}, "notes": ["Only the nearest neighbours are listed, so longer bonds may be left out. In such a compound of Mo, HSE06's gap may be too wide as well as too narrow, and the levels' depths err with it. The edges' error also passes into the formation energies of charged states, and of those with a shallow or localised carrier.", "The remaining notes are on the crystal's structure and ground state.", "In a wide-gap oxide of Ti, V, Nb, Ta, Mo or W, the gap in r²SCAN is typically 0 to 15% below the measured edge of absorption, by our tests."], "caution": "Some of these results are doubtful; see the notes after them.", "structure": {"cell": {"a": 7.255, "b": 7.461, "c": 14.74, "alpha": 102.36, "beta": 101.33, "gamma": 100.24}, "sites": [["La", "2i", 0.1085, 0.1643, 0.2389], ["La", "2i", 0.2162, 0.7206, 0.3774], ["La", "2i", 0.2797, 0.6555, 0.1052], ["Mo", "2i", 0.1603, 0.4255, 0.8309], ["Mo", "2i", 0.2286, 0.2598, 0.4883], ["Mo", "2i", 0.3089, 0.0918, 0.015], ["Mo", "2i", 0.4003, 0.9246, 0.6715], ["O", "2i", 0.0291, 0.7859, 0.2139], ["O", "2i", 0.0697, 0.2275, 0.5616], ["O", "2i", 0.0915, 0.5448, 0.9321], ["O", "2i", 0.1249, 0.543, 0.7412], ["O", "2i", 0.1429, 0.9613, 0.9081], ["O", "2i", 0.164, 0.4168, 0.4186], ["O", "2i", 0.191, 0.9176, 0.7151], ["O", "2i", 0.2086, 0.0572, 0.3921], ["O", "2i", 0.24, 0.3051, 0.0436], ["O", "2i", 0.2631, 0.9957, 0.1141], ["O", "2i", 0.3346, 0.8928, 0.5466], ["O", "2i", 0.3951, 0.388, 0.8611], ["O", "2i", 0.4349, 0.8498, 0.2765], ["O", "2i", 0.4505, 0.8272, 0.0001], ["O", "2i", 0.4635, 0.3375, 0.5595], ["O", "2i", 0.4752, 0.2444, 0.3], ["F", "2i", 0.2317, 0.4854, 0.2309]], "relaxed_in": "r²SCAN", "starting_structure": "a calculated one from the Materials Project"}, "values": {"host_band_gap_eV": 5.09, "stable_charges": [0, -1], "further_charges_may_be_stable": true, "transition_levels": [{"charges": "0/-1", "above_valence_band_eV": 1.27, "below_conduction_band_eV": 3.82, "kind": "hole localised at the defect"}], "formation_energy_with_fermi_level_at_valence_band_top_eV": {"0": 3.0, "-1": 4.28}, "formation_energy_with_fermi_level_in_mid_gap_eV": 1.73, "growth_for_these_energies": {"favours_the_defect": "most", "chemical_potentials_from_elements_at_0_K_eV": {"Mg": -5.61, "La": -9.2}, "in_equilibrium_with": ["the phases into which the crystal would decompose, in its place", "O₂ gas at 1000 K and 1 bar", "solid LaF₃ from the Materials Project", "solid La₂Mo₃O₁₂ from the Materials Project", "solid MgF₂ from the Materials Project", "solid MoO₃ from the Materials Project"]}, "unpaired_electrons": {"0": 1, "-1": 0}, "capture_of_a_carrier": {"charge_before": 0, "captures": "electron", "zero_phonon_line_eV": 3.82, "relaxation_energy_eV": 1.45, "mean_phonon_energy_meV": 64, "huang_rhys_factor": null, "classical_barrier_to_nonradiative_capture_eV": 0.97, "emission_peak_if_radiative_eV": 2.37, "emission_width_at_300_K_eV": 0.78}}, "ground_state": {"method": "r²SCAN", "program": "our DFT code", "energy_above_hull_meV_per_atom": 8, "magnetic_order": "none"}, "notes_on_the_results": {"notes": ["Charges from +1 to −1 were calculated, in a supercell of 96 atoms whose images lie 9.4 Å apart. There, at one mean-value k-point, away from Γ, VASP relaxed eleven defect structures with PBEsol, and then, with r²SCAN, the best at each charge that the defect held. A relaxation stops, often at its first step in the second functional, once it is predicted to gain under 4 meV more in the first or 8 meV in the second, and that gain is counted. One that runs out of steps may have up to 50 meV left. The size correction (after Kumagai and Oba) uses a static permittivity of 11.8 to 14.1 by axis. Of three sites it is on the one that is lowest at a charge of −1, by 0.06 and 0.16 eV in PBEsol. Its other charges were started only there, and on another site its levels may differ.", "Aligned by the mean electrostatic potential, HSE06's valence-band top lies 0.69 eV below r²SCAN's, and its conduction-band bottom 0.40 eV above r²SCAN's, whose gap is 4.00 eV with the supercell's settings. Unless it is said below, a deep level stays put while those edges move, so its depth changes by that edge's shift.", "At the level (0/−1) the hole is localised on a single O (one with 1 Mg and 1 Mo neighbours). Its energy is taken from the orbital that it empties, in the distorted cell with that orbital filled, since r²SCAN would spread it out, and moves with the valence-band top from r²SCAN to HSE06. It isn't known whether the defect can turn positive, since no starting structure put a second hole into the first one's distortion.", "At a charge of −1, it has 5 O at 1.96 to 2.27 Å, where La had 8 O at 2.45 to 2.85 Å and 1 F at 2.51 Å (of which 3 O are now 3.20 to 3.40 Å away and 1 F is now 3.30 Å away), and lies 0.7 Å off the site. At a charge of 0 the defect has the localised hole. 56% of its orbital is on one O, with 26% in all on two more O nearby. The first O's bond to Mo, of 1.74 Å, lengthens by 0.13 Å, and its bond to Mg, of 2.17 Å, shortens by 0.04 Å. The O moves 0.26 Å relative to those neighbours.", "These energies put the crystal 8 meV per atom above its competing phases of other formulas, which is within the functional's error, so it is taken as level with them, which narrows the chemical potentials' range or fixes them.", "At a charge of 0 the defect can capture an electron from the conduction-band bottom, which frees 3.82 eV. The atoms then move, by 6.0 amu^½ Å in mass-weighted distance, and give 1.45 eV to phonons, so the emission peaks at 2.37 eV. Of that relaxation, 0.33 eV is the correction for the cell's size, mostly for the ions' polarisation beyond it. The motion and its forces are only those within the cell. By the forces that set off that motion, the phonons' mean energy is 64 meV, and so the Huang–Rhys factor is 23. That makes the band 0.72 eV wide at half its height in the cold, and 0.78 eV at 300 K. The two states' parabolas cross 0.97 eV up, which is the classical barrier to capture without light. Any error in HSE06's gap passes into these energies. Stiff modes rule the phonons' mean energy, and far softer ones the atoms' motion, so that Huang–Rhys factor can't be trusted. The electron is taken from its band's edge, though by this method it first traps itself in this crystal, by 1.06 eV, which would lower the zero-phonon line by as much. In our tests in GaN, this method's emission peaks were 0.15 to 0.9 eV too low.", "At a charge of +1 at least one starting structure didn't settle, or rearranged the whole cell, and is left out.", "By this method a hole also traps itself in the perfect crystal, by 1.06 eV, so no more than the rest of its depth binds it to the defect.", "F₂ and O₂ are taken as no richer than at 1000 K and 1 bar, and all else is at 0 K. With the Fermi level less than 0.81 eV below the conduction-band bottom its energy is below zero, so it would form until it had pushed the Fermi level back."]}, "run_times": {"this_property": ["Our DFT code, r²SCAN single point (48 atoms, 18 k-points): 17 s on 16 vCPUs (AMD EPYC).", "Our DFT code, HSE06 single point with band energies (48 atoms, 8 k-points, bands at 5 k-points): 8.1 min on 32 vCPUs (AMD EPYC).", "Our DFT code, r²SCAN single point with band energies (48 atoms, 32 k-points, bands at 4 k-points): 11 s on 16 vCPUs (AMD EPYC).", "Our DFT code, r²SCAN DFPT Γ-point phonons, permittivity and Born charges with their ground state (48 atoms, 18 k-points, further k-points of its own for the field's response): 5.0 min on 16 vCPUs (AMD EPYC).", "pydefect, finite-size charge corrections, 22 runs: 2 to 6 s each on 4 vCPUs (AMD EPYC), summing to 62 s.", "Its runs, timed or not, include those on the perfect crystal, and any on an element, but not those behind its hull of competing phases."]}}